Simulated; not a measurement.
{"formula": "LaMg8Ni4", "space_group": "I4/mmm", "property": "Bader charges", "method": {"name": "r²SCAN, with Bader's analysis of the density", "program": "our DFT code", "known_error": "In our tests on over 100 crystals, our DFT code's and VASP's mean charges of an element differed by 0.01 e in the median, and by about 0.3 e at most, in perchlorates, where our DFT code's match a calculation with all the electrons."}, "notes": ["Sites are numbered by element in the order of the structure's list, and are given only where an element's atoms differ by 0.05 e or more.", "A Bader charge is not an oxidation state: in a salt it's usually smaller, and in an alloy it also counts how the atoms share the space.", "Our own script averages the atoms' charges, and gives any maximum of the density on a bond between two like atoms of a non-metal or metalloid to those atoms.", "Electrons between the atoms, as in an electride, count as an atom's unless the density has a maximum there."], "structure": {"cell": {"a": 9.313, "c": 5.376}, "sites": [["La", "2a", 0, 0, 0], ["Mg", "8i", 0.3392, 0, 0], ["Mg", "8j", 0.2778, 0.5, 0], ["Ni", "8f", 0.25, 0.25, 0.25]], "relaxed_in": "r²SCAN", "starting_structure": "a calculated one from the Alexandria database"}, "values": {"mean_charges_e": {"La": 1.03, "Mg": 1.25, "Ni": -2.77}, "charges_of_unlike_sites_e": {"Mg1": 1.22, "Mg2": 1.29}, "mean_basin_volumes_Å3": {"La": 25.6, "Mg": 8.7, "Ni": 34.5}}, "ground_state": {"method": "r²SCAN", "program": "our DFT code", "energy_above_hull_meV_per_atom": 72, "magnetic_order": "none"}, "run_times": {"this_property": ["Our DFT code, r²SCAN single point with Bader charges (13 atoms, 384 k-points): 54 s on 4 vCPUs (Intel Xeon)."]}}